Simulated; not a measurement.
{"formula": "CuFe2S4", "space_group": "R3m", "property": "magnetic ordering temperature, exchange couplings and magnons", "method": {"name": "r²SCAN fit to collinear orders' energies, with a classical Monte Carlo", "program": "The DFT code and UppASD 6.0.2", "known_error": "On insulators in our tests, it came within a quarter of the measured ordering temperature for 8 of 17, and was mostly too high."}, "notes": ["These values belong to the calculated collinear order, which may well not be the real one, and another order would have others.", "The Curie–Weiss temperature is much rougher than an ordering temperature, and can have the wrong sign where couplings compete.", "A coupling's neighbours are the number of such pairs that an atom of its first site has, on average.", "For Cr, Mn, Fe and Ni, r²SCAN's couplings are about 1.2 to 2.2 times too strong (judging by Alaei et al., arXiv:2504.15764). Classical spins order too low, which partly hides that in the temperature.", "An element's sites are numbered as they come in the structure.", "The remaining notes are on the crystal's structure and ground state.", "r²SCAN's large moments can open a gap in a chalcogenide or pnictide of Fe, Co or Ni that is really a metal, as FeSe is, though a real gap may also be over twice as wide.", "r²SCAN can choose the wrong magnetic order, or give one to a crystal that really has none."], "caution": "Some of these results are doubtful; see the notes after them.", "values": {"neel_temperature_K": null, "mean_field_temperature_K": 374, "curie_weiss_temperature_K": 283, "model_keeps_the_order": null, "magnon_bandwidth_meV": null, "mean_spins_with_what_they_induce_μB": {"Fe2": 1.4, "Fe1": 1.9}, "chief_couplings": [{"pair": "Fe2–Fe1", "distance_Å": 3.23, "neighbours": 1, "spins": "parallel", "J_meV": 39.2}, {"pair": "Fe2–Fe1", "distance_Å": 3.52, "neighbours": 1, "spins": "opposed", "J_meV": -8.6}, {"pair": "Fe2–Fe1", "distance_Å": 5.78, "neighbours": 2, "spins": "parallel", "J_meV": -3.6}, {"pair": "Fe2–Fe2", "distance_Å": 3.36, "neighbours": 2, "spins": "parallel", "J_meV": 19.0}, {"pair": "Fe2–Fe2", "distance_Å": 3.39, "neighbours": 2, "spins": "parallel", "J_meV": 10.3}, {"pair": "Fe2–Fe2", "distance_Å": 5.85, "neighbours": 4, "spins": "parallel", "J_meV": -2.5}, {"pair": "Fe2–Fe2", "distance_Å": 5.85, "neighbours": 4, "spins": "opposed", "J_meV": 1.7}]}, "structure": {"cell": {"a": 6.756, "c": 16.516}, "sites": [["Cu", "3a", 0, 0, 0], ["Cu", "3a", 0, 0, 0.2498], ["Fe", "3a", 0, 0, 0.6143], ["Fe", "9b", 0.166, 0.834, 0.4578], ["S", "3a", 0, 0, 0.3841], ["S", "3a", 0, 0, 0.8641], ["S", "9b", 0.15, 0.85, 0.7077], ["S", "9b", 0.1768, 0.8232, 0.2008]], "relaxed_in": "r²SCAN", "starting_structure": "a calculated one from the Alexandria database"}, "ground_state": {"method": "r²SCAN", "program": "dft", "energy_above_hull_meV_per_atom": 88, "magnetic_order": "antiferromagnetic"}, "notes_on_the_results": {"notes": ["The couplings are from the energies of collinear orders, with the relaxed crystal held. 23 runs were made, in cells of up to 56 atoms, of which 10 are left out, for moments that changed their sizes or directions. The k-meshes have 32 to 49 points.", "They are fitted to E = −Σ J e·e over pairs of unit vectors, so a positive J favours parallel spins. There are 7 couplings, out to 5.9 Å, which take in those of longer bonds. The fit misses the energies by 2.0 meV per spin, where those energies span 71 meV per spin. So large a misfit could hide weak couplings that matter, so the results are rough.", "All of one atom's couplings add up to: Fe2 +82.7, Fe1 +122 meV. In such a sum each counts as positive where it favours this order. In the model, parallel spins lie 7.9 meV per spin above this order, with the structure held.", "Cooled in UppASD, the model ends in a spiral or canted state, 0.24 meV per spin below this order. That gain is 0.5% of the cooled state's energy. In that state the Fe2–Fe2 pairs at 3.39 Å that are parallel in this order have a mean cosine of +0.26, and the Fe2–Fe1 pairs at 5.78 Å that are parallel in this order have a mean cosine of +0.17. The gain is under twice what the fit misses its own energies by, so it doesn't show which state is really lower.", "In a classical Monte Carlo (UppASD) the cooled state orders at 24 K, against 374 K in mean field. Since that state isn't the collinear order that was calculated, only the mean-field figure, which is nearly the same for both, is given as a value. Many other orders have almost the same energy, and the order in which the simulated sample began may only be frozen in, so the Monte Carlo's figure is an upper bound.", "With the same couplings, quantum spins that all had one S would have mean-field and Curie–Weiss temperatures (S + 1)/S times as large as these classical ones. But the model's moments differ in size, and if the real spins do too, no such factor holds.", "The remaining notes are on the crystal's structure and ground state.", "The crystal's relaxation began in space group Fd-3m with 14 atoms in the primitive cell, and didn't keep that symmetry.", "Against the structure on which the magnetic orders were first compared, the lowest one's relaxation shifts atoms by up to 0.13 Å."]}, "run_times": {"this_property": ["r²SCAN single point, 23 runs (spin-polarised): from 13 s (28 atoms, 49 k-points) to 5.9 min (56 atoms, 32 k-points) on 16 vCPUs, summing to 45 min.", "UppASD, classical Heisenberg Monte Carlo temperature scan with the model's ground state (8 spins and 60 couplings per cell, supercells of some thousands of spins): 37 s on 16 vCPUs (AMD EPYC).", "Together these used 12 vCPU-hours."]}}